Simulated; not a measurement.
{"formula": "KSr2Nb3O9", "space_group": "P-3m1", "property": "plasma frequency and Fermi velocity", "method": {"name": "r²SCAN", "program": "The DFT code and BoltzTraP2 26.3.1", "known_error": "In our tests on 28 metals, its plasma frequencies missed the measured ones by 13% in the median and were mostly too high, most of all in the magnets Fe and FeSn, at 1.7 and 2.6 times the measured."}, "notes": ["BoltzTraP2 interpolated the bands from 884 irreducible k-points. The sums over the Fermi surface are at 300 K, without spin–orbit coupling. The plasma frequency is Drude's, unscreened. All electrons are taken to have one mean free path λ, which isn't calculated. Correlations that make electrons heavier are left out."], "values": {"plasma_frequency_eV": 3.91, "rms_fermi_velocity_1e5_m_per_s": 6.18, "resistivity_times_mean_free_path_1e-16_ohm_m2": 20.4, "lowest_plasma_frequency_eV": 3.8, "highest_plasma_frequency_eV": 3.96, "resistivity_times_mean_free_path_along_best_axis_1e-16_ohm_m2": 20.0, "resistivity_times_mean_free_path_along_worst_axis_1e-16_ohm_m2": 21.4}, "structure": {"cell": {"a": 5.69, "c": 6.962}, "sites": [["K", "1a", 0, 0, 0], ["Sr", "2d", "1/3", "2/3", 0.3305], ["Nb", "1b", 0, 0, 0.5], ["Nb", "2d", "1/3", "2/3", 0.8355], ["O", "3e", 0.5, 0, 0], ["O", "6i", 0.1691, 0.8309, 0.6615]], "relaxed_in": "r²SCAN", "starting_structure": "a calculated one, made by putting other elements into a structure from the Materials Project or the Crystallography Open Database and relaxing it with the learned potential PET-OMat"}, "ground_state": {"method": "r²SCAN", "program": "dft", "energy_above_hull_meV_per_atom": 0, "magnetic_order": "none"}, "notes_on_the_results": {"notes": ["The plasma frequency is 3.96 eV in the ab plane and 3.80 along c, with a root mean square of 3.91. On their own k-mesh, these sums have 0.20 states per eV and atom at the Fermi level.", "The resistivity times λ is 20.0 × 10⁻¹⁶ Ω m² in the ab plane and 21.4 along c, with a harmonic mean of 20.4.", "The remaining notes are on the crystal's structure and ground state.", "The ground state's Fermi level lies about 0.9 eV above a gap of about 2.6 eV, with 2 electrons between them for every 15 atoms."]}, "run_times": {"this_property": ["r²SCAN single point with band energies, 7 runs (15 atoms, 288 k-points): from 7 s (bands at 55 k-points) to 28 s (bands at 320 k-points) on 16 vCPUs, summing to 1.8 min.", "BoltzTraP2, band interpolation and Boltzmann transport, 4 runs (15 atoms): from 4 s (4 bands, 55 irreducible k-points) to 7 s (6 bands, 884 irreducible k-points) on 4 vCPUs (Intel Xeon), summing to 20 s.", "Together these used 30 vCPU-minutes."]}}